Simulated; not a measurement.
{"formula": "TiS2", "space_group": "P-3m1", "property": "point defect", "of": {"defect": "F on S's site"}, "method": {"name": "DD-RSH-CAM supercell at one k-point, with the atoms held where r²SCAN+rVV10 left them after a search in PBEsol, and corrected for its size", "program": "VASP 6.6.1, with our DFT code for the band gap and the permittivities, and pydefect 0.10.1 for the correction", "known_error": "Seventeen donors' levels were 0.19 eV from measured ones on average, but the six deeper than 0.1 eV were 0.4 off and the worst 1.7."}, "notes": ["Charges from +1 to −1 were calculated, in a supercell of 54 atoms whose images lie 10.2 Å apart. There, at one mean-value k-point, away from Γ, VASP relaxed seven defect structures with PBEsol, and then, with r²SCAN+rVV10, the best at each charge that the defect held. A relaxation stops, often at its first step in the second functional, once it is predicted to gain under 4 meV more in the first or 8 meV in the second, and that gain is counted. One that runs out of steps may have up to 50 meV left. The size correction (after Kumagai and Oba) uses a static permittivity of 9 to 163 by axis.", "Only the nearest neighbours are listed, so longer bonds may be left out."], "caution": "Some of these results are doubtful; see the notes after them.", "values": {"host_band_gap_eV": 0.63, "stable_charges": [1, 0], "transition_levels": [{"charges": "+1/0", "above_valence_band_eV": null, "below_conduction_band_eV": null}]}, "structure": {"cell": {"a": 3.411, "c": 5.74}, "sites": [["Ti", "1a", 0, 0, 0], ["S", "2d", "1/3", "2/3", 0.2448]], "relaxed_in": "r²SCAN+rVV10", "starting_structure": "a measured one from the Crystallography Open Database"}, "ground_state": {"method": "r²SCAN+rVV10", "program": "our DFT code", "energy_above_hull_meV_per_atom": 0, "magnetic_order": "none"}, "notes_on_the_results": {"notes": ["VASP then ran DD-RSH-CAM on two of the defect's structures and on the perfect cell, with the atoms held. Those are the states that were stable in r²SCAN or might become so, and the hybrid hasn't tested any other charge. The valence-band top is the perfect cell's highest level, moved by r²SCAN's step from its k-point to the true top, and the gap of 0.6 eV is DD-RSH-CAM's by our DFT code. DD-RSH-CAM's share of exact exchange falls from 100% at short range to 6% at long range, which is the inverse of the crystal's electronic permittivity, and is half way between at 0.4 Å. Where a band edge is made of d levels whose shell isn't full, DD-RSH-CAM's gap can be far too wide: by 1 to 3 eV in the monoxides from MnO to NiO (Liu et al., 2020, J. Phys.: Condens. Matter 32, 015502). In our tests it is 0.7 eV too wide in TiO₂, whose shell is empty, and in LiCoO₂, whose cobalt has no moment, it is 6.5 eV where HSE06 gives 4.2.", "A carrier is widely spread in the hybrid. In so small a cell its exchange with itself and the size correction then make its level too deep, so that isn't settled.", "As the Fermi level rises through the gap, the defect's charge goes from +1 to 0. (+1/0) isn't settled, and came out 0.58 eV above the valence-band top and 0.05 eV below the conduction-band bottom. No negative state was found to be stable in the gap.", "Counting from the valence-band top, the study from r²SCAN+rVV10's energies, in HSE06's gap of 0.6 eV, has (+1/0) shallow, under 0.01 eV from the conduction-band bottom by a hydrogen-like model.", "At a charge of +1, it has 3 Ti at 2.18 to 2.24 Å, where S had 3 Ti at 2.42 Å, and lies 0.6 Å off the site. At a charge of 0, with one unpaired electron and 65% of the atoms' spin on three Ti, it has 3 Ti at 2.19 to 2.26 Å, where S had 3 Ti at 2.42 Å, and lies 0.6 Å off the site.", "At a charge of 0 a carrier has a wide orbital, which in so small a cell gains up to 0.12 eV too much by exchange with itself, so it may be bound that much less.", "At a charge of −1 the extra electrons spread widely from each of the search's usual starting structures that settled in PBEsol, whose conduction band lies too low. So three distorted starting structures were relaxed again at a k-point where that band lies 0.30 eV higher. None gave a settled structure with those electrons localised in the gap. A DX centre isn't ruled out.", "The remaining notes are on the crystal's structure and ground state.", "In r²SCAN+rVV10, a gap as narrow as this crystal's is often half the real one, or less."]}, "run_times": {"this_property": ["Our DFT code, r²SCAN DFPT permittivity and Born charges with their ground state (3 atoms, 847 k-points, 1,372-point k-mesh for the density and further k-points of its own for the field's response): 52 s on 4 vCPUs (AMD EPYC).", "Our DFT code, RPA@r²SCAN dielectric matrix at one q-point with its ground state (3 atoms, 9 k-points, 519 empty bands, 150 eV screening cutoff): 3 s on 4 vCPUs (AMD EPYC).", "Our DFT code, DD-RSH-CAM single point, 2 runs (3 atoms, 288 k-points): 14 to 20 s each on 16 vCPUs (AMD EPYC).", "Our DFT code, DD-RSH-CAM's screened stand-in single point with band energies (3 atoms, 288 k-points, bands at 3 k-points): 28 s on 16 vCPUs (AMD EPYC).", "Our DFT code, r²SCAN single point, 2 runs (3 atoms): 4 s (196 k-points) and 5 s (847 k-points) on 4 vCPUs (AMD EPYC).", "Our DFT code, r²SCAN single point with band energies, 4 runs (3 atoms): from 4 s (450 k-points, bands at 6 k-points) to 6 s (450 k-points, bands at 232 k-points) on 4 vCPUs (AMD EPYC), summing to 20 s.", "Our DFT code, HSE06 single point with band energies (3 atoms, 288 k-points, bands at 3 k-points): 19 s on 16 vCPUs (AMD EPYC).", "Our DFT code, HSE06 single point (3 atoms, 288 k-points): 8 s on 16 vCPUs (AMD EPYC).", "Our DFT code, r²SCAN DFPT Γ-point phonons, permittivity and Born charges with their ground state (3 atoms, 847 k-points, 1,372-point k-mesh for the density and further k-points of its own for the field's response): 27 s on 16 vCPUs (AMD EPYC).", "pydefect, finite-size charge corrections, 9 runs: 3 to 4 s each on 4 vCPUs (AMD EPYC), summing to 30 s.", "Its runs, timed or not, include those on the perfect crystal, and the semilocal search for the defect's structures."]}}